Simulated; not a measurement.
{"formula": "RbLaZnSe3", "space_group": "Cmcm", "property": "electric field gradients and quadrupole couplings", "method": {"name": "r²SCAN+rVV10", "program": "dft", "known_error": "In our tests on 74 crystals, 83 quadrupole couplings of various elements lay typically 10% from the measured ones, and within 25% four times in five, though small ones can be far off."}, "notes": ["The gradients are for atoms at rest. Vzz is the tensor's principal value of largest size. A coupling is the size of eQVzz/h, for the isotope's tabulated quadrupole moment Q (Stone, IAEA, INDC(NDS)-0833, 2021). A site's number counts its element's sites in the structure's order.", "The remaining notes are on the crystal's structure and ground state.", "The gap in r²SCAN+rVV10 is typically 20 to 30% too narrow, by our tests."], "caution": "Some of these results are doubtful; see the notes after them.", "structure": {"cell": {"a": 4.295, "b": 14.832, "c": 11.448}, "sites": [["Rb", "4c", 0, 0.2574, 0.25], ["La", "4a", 0, 0, 0], ["Zn", "4c", 0, 0.5405, 0.25], ["Se", "4c", 0, 0.9403, 0.25], ["Se", "8f", 0, 0.3708, 0.5719]], "relaxed_in": "r²SCAN+rVV10", "starting_structure": "a calculated one from the Alexandria database"}, "values": {"sites": {"Rb": {"Vzz_1e21_V_per_m2": 0.31, "asymmetry": 0.9, "isotope": "87Rb", "quadrupole_coupling_size_MHz": 1.01, "highest_NQR_line_MHz": 0.57}, "La": {"Vzz_1e21_V_per_m2": 5.98, "asymmetry": 0.14, "Vzz_axis": "at 25° to its shortest bond (to Se)", "isotope": "139La", "quadrupole_coupling_size_MHz": 29.8, "highest_NQR_line_MHz": 6.37}, "Zn": {"Vzz_1e21_V_per_m2": -4.62, "asymmetry": 0.17, "isotope": "67Zn", "quadrupole_coupling_size_MHz": 13.6, "highest_NQR_line_MHz": 4.06}, "Se1": {"Vzz_1e21_V_per_m2": 15.1, "asymmetry": 0.71}, "Se2": {"Vzz_1e21_V_per_m2": 18.3, "asymmetry": 0.12}}}, "ground_state": {"method": "r²SCAN+rVV10", "program": "dft", "energy_above_hull_meV_per_atom": 15, "magnetic_order": "none"}, "notes_on_the_results": {"notes": ["Among the atoms of La, Vzz lies along 2 different directions.", "Where the asymmetry is near 1, Vzz's sign and axis say little."]}, "run_times": {"this_property": ["r²SCAN+rVV10 single point with electric field gradients (12 atoms, 120 k-points): 48 s on 4 vCPUs (Intel Xeon)."]}}